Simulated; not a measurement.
{"formula": "C10H10Br6N2O2U", "space_group": "P-1", "property": "refractive index and optical absorption", "method": {"name": "r²SCAN+rVV10 by independent particles, moved to HSE06's gap, without excitons, local fields, phonons or spin–orbit coupling", "program": "dft", "known_error": "In our tests on three crystals of molecules or rare-gas atoms the refractive index was 6 to 9% too high, partly because their relaxed cells are denser than the measured ones."}, "notes": ["The onsets rest on HSE06's gap, which is too narrow in such crystals, and leave out excitons, which lower a real edge and so take back much of that error, or reverse it. In our two tests, that gap lay 0.3 and 0.4 eV above the measured edge of absorption.", "Coordinates of k are in the reciprocal axes of the conventional cell.", "The remaining notes are on the crystal's structure and ground state.", "In a crystal of molecules, the gap in r²SCAN+rVV10 was typically 35 to 45% narrower than by G₀W₀ in our tests.", "With spin–orbit coupling a gap in r²SCAN+rVV10 is usually too narrow, so it needn't be nearer the real one than the gap without."], "caution": "Some of these results are doubtful; see the notes after them.", "values": {"refractive_index_at_long_wavelengths": 1.81, "electronic_permittivity": 3.26, "refractive_index_at_589_nm": 1.85, "refractive_index_at_589_nm_by_polarisation": {"at 26° from a": 1.69, "at 47° from b": 1.85, "at 43° from b": 2.0}, "birefringence_at_long_wavelengths": 0.28, "birefringence_at_589_nm": 0.31, "abbe_number": 21, "onset_of_direct_absorption_at_1_per_μm_eV": 3.83, "onset_above_band_gap_eV": 0.18, "onset_of_direct_absorption_at_10_per_μm_eV": 3.88, "direct_absorption_at_589_nm_per_μm": 0, "efficiency_of_an_ideal_solar_cell_0.5_μm_thick_by_direct_absorption_percent": 0.3}, "structure": {"cell": {"a": 7.086, "b": 7.99, "c": 9.318, "alpha": 90.46, "beta": 105.55, "gamma": 107.79}, "sites": [["N", "2i", 0.454, 0.2464, 0.7884], ["H", "2i", 0.124, 0.2476, 0.4581], ["H", "2i", 0.2516, 0.0413, 0.6333], ["H", "2i", 0.341, 0.5443, 0.0603], ["H", "2i", 0.4528, 0.3199, 0.2195], ["H", "2i", 0.498, 0.8409, 0.1429], ["U", "1a", 0, 0, 0], ["C", "2i", 0.2388, 0.2979, 0.5646], ["C", "2i", 0.3075, 0.1832, 0.6584], ["C", "2i", 0.3257, 0.478, 0.6092], ["C", "2i", 0.4599, 0.5805, 0.1664], ["C", "2i", 0.4771, 0.5405, 0.7451], ["O", "2i", 0.1855, 0.2038, 0.9889], ["Br", "2i", 0.2195, 0.816, 0.8809], ["Br", "2i", 0.2372, 0.9864, 0.2917], ["Br", "2i", 0.2479, 0.6411, 0.4821]], "relaxed_in": "r²SCAN+rVV10", "starting_structure": "a measured one from the Crystallography Open Database"}, "ground_state": {"method": "r²SCAN+rVV10", "program": "dft", "energy_above_hull_meV_per_atom": 193, "magnetic_order": "none"}, "notes_on_the_results": {"notes": ["Every transition is moved up by 1.33 eV, which makes the least direct gap 3.69 eV, as in HSE06. The band gap in HSE06 is 3.65 eV, and without phonons nothing is absorbed between the two.", "The transition across r²SCAN+rVV10's least direct gap, at the zone-boundary point k = (0.5, 0, −0.5), is forbidden or nearly so: its Kane energy 2|p|²/m is under 0.01 eV. The first transition at that point whose mean Kane energy is 1 eV or more lies 1.76 eV higher.", "Some polarisation reaches 1 per μm at 3.81 eV, and at 4.59 eV all of them do, a spread of 0.77 eV. The first polarisation lies at 31° from a and the last at 44° from a, 55° apart. In between, the strongest absorption falls back to 1.6 per μm, at 4.45 eV.", "Up to 11 eV, the mean ε₂, smoothed by 0.1 eV, has 5 peaks, of which the lowest in energy and the most prominent are 1.9 at 4.0 eV, 3.0 at 5.7 eV, 3.0 at 7.2 eV and 3.3 at 9.0 eV.", "Local fields, which are strong in a molecule or a molecular ion, would lower the index most along its bonds, and can halve the birefringence, though they hardly changed a carbonate's. With an empty 5f shell, the real absorption can begin far under HSE06's gap. UO₃'s begins about 1 eV under it (Wei et al., Chem. Sci. 16, 6744, 2025), and uranyl salts absorb from 2.5 eV (Skrodzki et al., Sci. Rep. 8, 11629, 2018), though our HSE06 gives UO₂F₂ a gap of 5.0 eV. If p, d or f levels of uranium form a band edge, spin–orbit coupling mixes them, which can brighten a weak or forbidden transition, though not one that parity forbids, and can shrink the spread between polarisations. r²SCAN+rVV10 misplaces the f levels of uranium, so the transitions from or to them are unreliable.", "Spin–orbit coupling, which is left out, narrows the least direct gap by 0.37 eV, and may move the onsets by as much.", "A uranyl group also absorbs light from about 2.5 eV (Skrodzki et al., 2018, Sci. Rep. 8, 11629), by an excitation within the group, which a band gap leaves out."]}, "run_times": {"this_property": ["HSE06 single point with band energies (31 atoms, 24 k-points, bands at 5 k-points): 3.8 min on 32 vCPUs (Intel Xeon).", "r²SCAN+rVV10 single point with independent-particle optics (31 atoms, 40 k-points, 176 bands, k·p interpolation between the k-points): 45 s on 16 vCPUs (Intel Xeon).", "r²SCAN+rVV10 single point with independent-particle optics (31 atoms, 40 k-points, 1 k-point for the optics, 58 empty bands): 51 s on 16 vCPUs (Intel Xeon).", "Together these used 2.4 vCPU-hours."]}}